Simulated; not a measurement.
{"formula": "Cu3PSe4", "space_group": "Pmn2_1", "property": "infrared spectrum", "method": {"name": "r²SCAN, from the harmonic vibrations at Γ and the Born charges", "program": "dft", "known_error": "In our tests of r²SCAN on 200 measured infrared and Raman lines of 41 crystals, half of the frequencies were within 1.6% and nine in ten within 7%, soft ones worst, but no intensity was compared with a measurement."}, "notes": ["By symmetry, the optical modes are 10A2, seen in Raman spectra alone; and 13A1 + 9B1 + 13B2, seen in both Raman and infrared spectra.", "Only a few kinds of bond are examined in naming a mode's motion, so it may also stretch others.", "The lines are at their harmonic, transverse frequencies. Stability away from Γ wasn't calculated. Intensities are areas, averaged over directions and for a mole of the formula as it's written. A relative one has the largest as 100, and is null where symmetry forbids the line. Brackets give the direction of the field that is absorbed. Only the main shares of the kinetic energy are given.", "The remaining notes are on the crystal's structure and ground state.", "r²SCAN puts Cu's and Ag's filled d levels too high, so such a compound's gap is typically 0.6 to 1.1 eV too narrow, and can close."], "caution": "Some of these results are doubtful; see the notes after them.", "values": {"infrared_active_lines": 35, "strongest_line_cm-1": 341, "its_intensity_km_per_mol": 243, "total_intensity_km_per_mol": 741, "highest_polar_longitudinal_frequency_cm-1": 379, "lines": [{"frequency_cm-1": 49, "symmetry": "A2", "relative_intensity": null, "raman_active": true, "kinetic_energy": "Cu 55%, Se 45%"}, {"frequency_cm-1": 56, "symmetry": "A2", "relative_intensity": null, "raman_active": true, "kinetic_energy": "Cu 48%, Se 47%"}, {"frequency_cm-1": 57, "symmetry": "A1 (∥ c)", "relative_intensity": 0, "raman_active": true, "kinetic_energy": "Cu 51%, Se 47%"}, {"frequency_cm-1": 59, "symmetry": "B1 (∥ a)", "relative_intensity": 0, "raman_active": true, "kinetic_energy": "Cu 63%, Se 36%"}, {"frequency_cm-1": 66, "symmetry": "B2 (∥ b)", "relative_intensity": 0, "raman_active": true, "kinetic_energy": "Cu 64%, Se 36%"}, {"frequency_cm-1": 67, "symmetry": "A1 (∥ c)", "relative_intensity": 0, "raman_active": true, "kinetic_energy": "Cu 60%, Se 39%"}, {"frequency_cm-1": 67, "symmetry": "B1 (∥ a)", "relative_intensity": 2, "raman_active": true, "kinetic_energy": "Cu 62%, Se 37%"}, {"frequency_cm-1": 70, "symmetry": "A2", "relative_intensity": null, "raman_active": true, "kinetic_energy": "Cu 61%, Se 39%"}, {"frequency_cm-1": 84, "symmetry": "A2", "relative_intensity": null, "raman_active": true, "kinetic_energy": "Cu 54%, Se 40%"}, {"frequency_cm-1": 89, "symmetry": "B2 (∥ b)", "relative_intensity": 0, "raman_active": true, "kinetic_energy": "Se 51%, Cu 41%"}, {"frequency_cm-1": 93, "symmetry": "B2 (∥ b)", "relative_intensity": 0, "raman_active": true, "kinetic_energy": "Cu 57%, Se 39%"}, {"frequency_cm-1": 99, "symmetry": "A1 (∥ c)", "relative_intensity": 0, "raman_active": true, "kinetic_energy": "Cu 45%, Se 44%"}, {"frequency_cm-1": 100, "symmetry": "B1 (∥ a)", "relative_intensity": 4, "raman_active": true, "kinetic_energy": "Cu 52%, Se 41%"}, {"frequency_cm-1": 108, "symmetry": "A1 (∥ c)", "relative_intensity": 1, "raman_active": true, "kinetic_energy": "Cu 65%, Se 28%"}, {"frequency_cm-1": 126, "symmetry": "A2", "relative_intensity": null, "raman_active": true, "kinetic_energy": "Cu 50%, Se 46%"}, {"frequency_cm-1": 135, "symmetry": "B2 (∥ b)", "relative_intensity": 0, "raman_active": true, "kinetic_energy": "Cu 95%"}, {"frequency_cm-1": 138, "symmetry": "B2 (∥ b)", "relative_intensity": 14, "raman_active": true, "kinetic_energy": "Se 53%, Cu 41%"}, {"frequency_cm-1": 138, "symmetry": "B1 (∥ a)", "relative_intensity": 11, "raman_active": true, "kinetic_energy": "Cu 75%, Se 23%", "motion": "stretches Cu–Se"}, {"frequency_cm-1": 151, "symmetry": "A1 (∥ c)", "relative_intensity": 2, "raman_active": true, "kinetic_energy": "Cu 68%, Se 30%", "motion": "stretches Cu–Se"}, {"frequency_cm-1": 157, "symmetry": "B2 (∥ b)", "relative_intensity": 0, "raman_active": true, "kinetic_energy": "Se 63%, Cu 32%"}, {"frequency_cm-1": 165, "symmetry": "A1 (∥ c)", "relative_intensity": 2, "raman_active": true, "kinetic_energy": "Cu 57%, Se 40%", "motion": "stretches Cu–Se"}, {"frequency_cm-1": 169, "symmetry": "A2", "relative_intensity": null, "raman_active": true, "kinetic_energy": "Se 78%, Cu 22%", "motion": "stretches Cu–Se"}, {"frequency_cm-1": 172, "symmetry": "A1 (∥ c)", "relative_intensity": 0, "raman_active": true, "kinetic_energy": "Se 87%", "motion": "stretches Cu–Se"}, {"frequency_cm-1": 175, "symmetry": "B1 (∥ a)", "relative_intensity": 0, "raman_active": true, "kinetic_energy": "Se 95%", "motion": "stretches Cu–Se"}, {"frequency_cm-1": 180, "symmetry": "B2 (∥ b)", "relative_intensity": 0, "raman_active": true, "kinetic_energy": "Se 73%, Cu 27%", "motion": "stretches Cu–Se"}, {"frequency_cm-1": 182, "symmetry": "A1 (∥ c)", "relative_intensity": 0, "raman_active": true, "kinetic_energy": "Se 66%, Cu 34%", "motion": "stretches Cu–Se"}, {"frequency_cm-1": 185, "symmetry": "A2", "relative_intensity": null, "raman_active": true, "kinetic_energy": "Se 55%, Cu 45%", "motion": "stretches Cu–Se"}, {"frequency_cm-1": 185, "symmetry": "B1 (∥ a)", "relative_intensity": 0, "raman_active": true, "kinetic_energy": "Se 70%, Cu 30%", "motion": "stretches Cu–Se"}, {"frequency_cm-1": 186, "symmetry": "B2 (∥ b)", "relative_intensity": 0, "raman_active": true, "kinetic_energy": "Se 65%, Cu 35%", "motion": "stretches Cu–Se"}, {"frequency_cm-1": 193, "symmetry": "B1 (∥ a)", "relative_intensity": 4, "raman_active": true, "kinetic_energy": "Se 60%, Cu 40%", "motion": "stretches Cu–Se"}, {"frequency_cm-1": 197, "symmetry": "B2 (∥ b)", "relative_intensity": 2, "raman_active": true, "kinetic_energy": "Se 82%, Cu 18%", "motion": "stretches Cu–Se"}, {"frequency_cm-1": 199, "symmetry": "A1 (∥ c)", "relative_intensity": 0, "raman_active": true, "kinetic_energy": "Se 96%"}, {"frequency_cm-1": 199, "symmetry": "A1 (∥ c)", "relative_intensity": 14, "raman_active": true, "kinetic_energy": "Se 68%, Cu 32%", "motion": "stretches Cu–Se"}, {"frequency_cm-1": 201, "symmetry": "B2 (∥ b)", "relative_intensity": 2, "raman_active": true, "kinetic_energy": "Se 64%, Cu 36%", "motion": "stretches Cu–Se"}, {"frequency_cm-1": 203, "symmetry": "A2", "relative_intensity": null, "raman_active": true, "kinetic_energy": "Se 69%, Cu 31%", "motion": "stretches Cu–Se"}, {"frequency_cm-1": 209, "symmetry": "A1 (∥ c)", "relative_intensity": 2, "raman_active": true, "kinetic_energy": "Se 65%, Cu 35%", "motion": "stretches Cu–Se"}, {"frequency_cm-1": 210, "symmetry": "B2 (∥ b)", "relative_intensity": 0, "raman_active": true, "kinetic_energy": "Se 83%, Cu 17%", "motion": "stretches Cu–Se"}, {"frequency_cm-1": 214, "symmetry": "A2", "relative_intensity": null, "raman_active": true, "kinetic_energy": "Se 66%, Cu 34%", "motion": "stretches Cu–Se"}, {"frequency_cm-1": 222, "symmetry": "B1 (∥ a)", "relative_intensity": 0, "raman_active": true, "kinetic_energy": "Se 65%, Cu 35%", "motion": "stretches Cu–Se"}, {"frequency_cm-1": 341, "symmetry": "B1 (∥ a)", "relative_intensity": 100, "raman_active": true, "kinetic_energy": "P 84%", "motion": "stretches P–Se"}, {"frequency_cm-1": 347, "symmetry": "A2", "relative_intensity": null, "raman_active": true, "kinetic_energy": "P 83%, Se 16%", "motion": "stretches P–Se"}, {"frequency_cm-1": 349, "symmetry": "A1 (∥ c)", "relative_intensity": 81, "raman_active": true, "kinetic_energy": "P 84%, Se 16%", "motion": "stretches P–Se"}, {"frequency_cm-1": 356, "symmetry": "A1 (∥ c)", "relative_intensity": 2, "raman_active": true, "kinetic_energy": "P 83%, Se 16%", "motion": "stretches P–Se"}, {"frequency_cm-1": 365, "symmetry": "B2 (∥ b)", "relative_intensity": 38, "raman_active": true, "kinetic_energy": "P 84%", "motion": "stretches P–Se"}, {"frequency_cm-1": 377, "symmetry": "B2 (∥ b)", "relative_intensity": 21, "raman_active": true, "kinetic_energy": "P 86%", "motion": "stretches P–Se"}]}, "structure": {"cell": {"a": 7.675, "b": 6.668, "c": 6.377}, "sites": [["Cu", "2a", 0, 0.1539, 0], ["Cu", "4b", 0.2465, 0.3242, 0.4897], ["P", "2a", 0, 0.8275, 0.4989], ["Se", "2a", 0, 0.1453, 0.623], ["Se", "2a", 0, 0.8214, 0.1423], ["Se", "4b", 0.2427, 0.6639, 0.6168]], "relaxed_in": "r²SCAN", "starting_structure": "a measured one from the Crystallography Open Database"}, "ground_state": {"method": "r²SCAN", "program": "dft", "energy_above_hull_meV_per_atom": 0, "magnetic_order": "none"}, "notes_on_the_results": {"notes": ["The second strongest line, at 349 cm⁻¹, is 81% as strong as the strongest, so a small error could make them change places.", "The Born charges, as means over directions and each element's atoms, are 0.77 for Cu, 2.08 for P and −1.10 for Se. A line's dipole needn't follow from the mean Born charges, since their principal values run from −2.06 to −0.37 for Se."]}, "run_times": {"this_property": ["r²SCAN DFPT Γ-point phonons, permittivity and Born charges with their ground state (16 atoms, 120 k-points, further k-points of its own for the field's response): 7.2 min on 16 vCPUs (AMD EPYC)."]}}